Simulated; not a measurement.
{"property": "XPS core-level shifts at a defect", "host": "cubic BN", "formula": "BN", "space_group": "F-43m", "defect": "an interstitial N", "symbol": "N_i(-1)", "charge": -1, "series": ["Core-level shifts of the host's atoms around native defects in cubic BN"], "method": "Every value is calculated by DFT, and not measured, in the plane-wave PAW program VASP 6.6.1. The cell has 216 sites, on a lattice from r²SCAN in our DFT code, with one mean-value k-point, a cutoff of 410 eV and the PAW files B_GW and N. The start is the lowest state of this charge in an earlier search of many sites, shapes and spins, in r²SCAN and HSE06. Its relaxation is in the meta-GGA r²SCAN, as a closed shell. That state's bonds, charges and core levels are used to choose at most three atoms, within 5.5 Å of the defect. On that structure, r²SCAN, the screened hybrid HSE06 and the GGA PBEsol give each one's binding energy as the difference of two total energies (ΔSCF), without and with a whole core hole. Its electron leaves the cell, the valence electrons relax, and the atoms and the other core electrons are held. The hole has no spin, and there is no spin–orbit coupling. Such an energy holds a constant of the PAW file, so only its shift is given, from a reference in the same supercell. Our own code aligns each cell with the perfect one by its far atoms' core levels, and takes out the potential of a charged defect's images, as Kumagai and Oba's point charges (Phys. Rev. B 89, 195205) in the crystal's calculated static permittivity. Bader charges are from critic2, with the smooth valence density summed in the whole density's basins, so they can differ from all-electron ones. The warm-ups start from neutral atoms' density, which in a charged cell draws a harmless warning from VASP's mixer (BRMIX).", "definitions": "A positive shift is to a higher binding energy. It's that between two peaks of one sample, with one Fermi level, in the limit of few defects. A defect that moves the Fermi level also moves all the peaks together, which isn't counted. A charged defect's own potential is counted, with no screening by free carriers or by a nearby defect of the other sign. The initial-state part is from the Kohn–Sham core level in the ground state, and the screening part is the rest, which is negative where the electrons screen the hole better than at the reference. The final state is the one that an SCF with a closed shell reached, and there are no satellites, widths or intensities. Few atoms lie beside a dilute defect, so a shift doesn't show that its peak could be seen. A small v is a vacancy.", "lab_check": "This method missed its lab check, whose mark was a mean miss of 25%. On 36 shifts of a host's atom with one or two known bonds changed, r²SCAN's mean miss was 0.63 eV, or 56% of the measured shifts' mean size (59% in HSE06 and 52% in PBEsol). Of the 34 that were measured at 0.3 eV or more, it gave 33 the right sign and 1 almost no shift, but it gave the smaller shift of Si–H in silicon the wrong sign. All are lines of O, C, Si, Ge or As, so no metal's line was checked, and none was measured at a lone defect in a bulk crystal. They are of the same bond at a surface, at an interface or in a film, where its strain, screening and charge differ. Our shift was too large in 13 of the 14 where our defect was charged (mostly O–H), and too small in 15 of the 22 where it was neutral. On 6 shifts between two forms of a guest, mostly in heavily doped or implanted samples, r²SCAN's mean miss was 2.55 eV (89%), with every sign right. Most of that miss is from two shifts in SiO₂ between forms of opposite charge, which it made about 2.5 times too large.", "known_error": "In our tests in r²SCAN, a cell about twice as large moved 35 shifts at 16 charged defects by a mean 0.02 eV (1.5% of their mean size) and at most 0.08, and 12 shifts at 6 neutral ones by a mean 0.04 eV (6%) and at most 0.15, at a deep defect in silicon. A cutoff of 600 eV with harder PAW files for the light elements moved 20 shifts by a mean 0.01 eV (0.7%). Like atoms' core levels in the perfect cells differ by up to 0.04 eV, and mostly by under 0.01, so a shift of under 0.1 eV means little. Searching 47 defects again, with three times the random moves, found a state that was over 0.1 eV lower at 5 of their 154 stable charges (3%), all in oxides.", "notes": ["In our test on one pair of gas molecules, the frozen core of this PAW file for B made the B 1s shift 7% larger than all-electron ΔSCF's in PySCF."], "lines": [{"line": "N 1s", "atom": "N1", "which": "part of the defect itself, on no site of N's own or sharing one", "neighbours_in_r²SCAN": "1 N at 1.31 Å and 2 B at 1.39 Å", "Bader_charge_in_r²SCAN_e": -1.53, "against": "the line of N in the perfect crystal", "shift_eV": {"r²SCAN": -3.09, "HSE06": -3.2, "PBEsol": -3.02}, "agreement_between_methods": "The three methods agree on the sign. They span 0.18 eV, or 6% of their mean size.", "parts_in_r²SCAN_eV": {"initial_state": -3.58, "screening": 0.49}, "alignment_and_images_included_in_r²SCAN_eV": -0.46, "reference_sites_in_r²SCAN": [{"neighbours": "4 B at 1.56 Å", "Bader_charge_e": -2.19}]}, {"line": "B 1s", "atom": "B4", "which": "of the B at and around the defect, the one with the largest initial-state shift, which is on or near a site of its own, 1.4 Å from the nearest part of the defect", "neighbours_in_r²SCAN": "4 N at 1.39 to 1.63 Å", "Bader_charge_in_r²SCAN_e": 2.21, "against": "the line of B in the perfect crystal", "shift_eV": {"r²SCAN": -1.71, "HSE06": -1.75, "PBEsol": -1.7}, "agreement_between_methods": "The three methods agree on the sign. They span 0.05 eV, or 3% of their mean size.", "parts_in_r²SCAN_eV": {"initial_state": -1.75, "screening": 0.04}, "alignment_and_images_included_in_r²SCAN_eV": -0.45, "reference_sites_in_r²SCAN": [{"neighbours": "4 N at 1.56 Å", "Bader_charge_e": 2.19}]}], "structure_in_r²SCAN": {"shape": "One N lies 0.66 Å from a 4-fold site of N, with 1 N at 1.31 Å and 2 B at 1.39 Å. Of the host's other atoms, these have drawn apart: B–N from 1.56 to 2.21 Å and B–N from 1.56 to 2.21 Å.", "largest_force_eV_per_Å": 0.01, "triplet_above_the_closed_shell_at_this_structure_and_k_point_eV": 3.36, "nearest_and_most_shifted_atoms": {"columns": "atom, x, y and z (Å from the defect's middle), Bader charge (e), and initial-state shift (eV; B 1s and N 1s) from its own site in the perfect crystal, or for one of the defect's own atoms from its reference", "rows": ["N1 0.000 0.000 0.000 -1.53 -3.58", "N2 -0.002 1.313 0.001 -1.53 -3.57", "B3 -0.927 -0.465 -0.926 +2.21 -1.74", "B4 0.926 -0.465 0.928 +2.21 -1.75", "B5 0.925 1.778 -0.926 +2.21 -1.73", "B6 -0.928 1.778 0.928 +2.21 -1.74", "N7 1.879 -1.263 0.008 -2.20 -0.98", "N8 -0.008 -1.263 -1.880 -2.20 -0.98", "N9 0.006 -1.263 1.881 -2.20 -0.98", "N10 -1.882 -1.263 -0.006 -2.20 -0.98", "B11 0.920 -2.103 -0.920 +2.19 -0.53", "B12 -0.921 -2.102 0.921 +2.19 -0.53", "N13 1.772 0.639 1.774 -2.17 -0.54", "N14 -1.774 0.639 -1.772 -2.17 -0.55", "N15 1.771 0.674 -1.772 -2.17 -0.55", "N16 -1.774 0.674 1.774 -2.17 -0.54"]}, "primitive_cell_Å": ["1.8049 -1.8049 0.0000", "-1.8049 0.0000 -1.8049", "1.8049 1.8049 0.0000"], "supercell_matrix": [[-3, 0, 3], [-3, 0, -3], [-3, -6, -3]], "nearest_image_Å": 10.8}, "run_times": ["r²SCAN relaxation in VASP, with core levels and a triplet's single point (217 atoms): 527 s on 16 vCPUs (AMD EPYC).", "r²SCAN relaxation of the perfect cell in VASP, with core levels (216 atoms): 154 s on 16 vCPUs (AMD EPYC).", "r²SCAN single point in VASP, and its Bader charges in critic2, 2 runs (216 to 217 atoms): 141 to 168 s each on 16 vCPUs (AMD EPYC).", "r²SCAN single points without a core hole and with each, in VASP, from a semilocal warm-up, 3 runs (216 to 217 atoms): 161 to 410 s each on 16 vCPUs (AMD EPYC).", "HSE06 single point without a core hole, in VASP, from a semilocal warm-up, 2 runs (216 to 217 atoms): 406 to 555 s each on 16 vCPUs (AMD EPYC, Intel Xeon).", "HSE06 single point with a core hole, in VASP, from a semilocal warm-up, 4 runs (216 to 217 atoms): 315 to 650 s each on 16 vCPUs (AMD EPYC, Intel Xeon).", "PBEsol single points without a core hole and with each, in VASP, from a semilocal warm-up, 3 runs (216 to 217 atoms): 101 to 178 s each on 16 vCPUs (AMD EPYC).", "PBEsol single point without a core hole, in VASP, from a semilocal warm-up (216 atoms): 150 s on 16 vCPUs (AMD EPYC)."]}